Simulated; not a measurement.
{"fragment": "C2", "formula": "C2", "face": "D0₂₃-ZrAl₃(110)", "about": "Part of a network of reactions for the thermal atomic layer deposition of ZrAl3 on itself. The slab was cut from the crystal at rev-vdW-DF2's lattice (a = 4.007, c = 17.296 Å), and is 8.6 Å thick, with its lowest 57% of atoms held and Al outermost. In rev-vdW-DF2 it had the lowest surface energy of 26 endings of 5 low-index faces that aren't polar, each in its smallest cell, at chemical potentials midway between those of the film's equilibria with its two neighbouring solids. In rev-vdW-DF2's tests of this slab with Cl, CO and an adatom, a finer k-mesh than the energies' moved an energy of adsorption by up to 0.03 eV (1.9%), a wider cell (where the site was the same) by 0.01 eV (0.7%), and more held layers by 0.05 eV (3.6%), where the percentages are of those energies' mean size. The film is taken to be this form of the crystal, though it may grow in another, or be amorphous.", "method": "Plane-wave PAW DFT. rev-vdW-DF2 made the structures and vibrations, from starts that learned potentials proposed, and r²SCAN+rVV10, optB88-vdW and RPBE are single points on those structures. optB88-vdW is close kin to rev-vdW-DF2, so their agreement shows little, and RPBE has no dispersion, so it binds large fragments too weakly. A star marks what is adsorbed. Each fragment is alone in its cell on a clean face, where a film that grows is crowded and rough. Energies are electronic, with no zero-point energy unless they say so. The slab is Al66Zr18, with its lowest 48 atoms held, in a cell of 1.47 nm² by 22.5 Å, with a dipole correction. Its k-mesh is 2×2 shifted for structures and 3×3 shifted for energies, which are extrapolated from a Gaussian smearing of 0.2 eV. Each energy had a search for lower electronic states. rev-vdW-DF2's also tested for a magnet, and the other methods have spin only where it found one. Free molecules and solids were relaxed in rev-vdW-DF2 too, in cells and meshes of their own, and each method has one cutoff for them and the slab. Atoms count as bonded within 1.22 times the sum of their covalent radii plus 0.1 Å, and hollows of different stacking aren't told apart. Wavenumbers are with the slab held still, so by the reduced mass the stretch of a bond to one of its atoms is too low, by up to about half where that atom is much the lighter.", "search": "The learned potential PET-MAD relaxed 40 starts, which were made by docking it at random sites. It then tried 16 changes to the lowest. Another learned potential relaxed 48 more starts. DFT relaxed 4 of the proposed structures.", "known_errors": ["Against 9 binding energies of H, O and small molecules on Ru, Rh and Ir, derived from measurements, the mean absolute error was 0.33 eV (29% of the mean size) in rev-vdW-DF2, 0.49 (43%) in r²SCAN+rVV10, 0.33 (29%) in optB88-vdW and 0.29 (25%) in RPBE. In rev-vdW-DF2, all of them were too strong. RPBE's error is mostly that of NH₃ and two alkanes, which it binds too weakly or not at all. In rev-vdW-DF2, 7 differences between them of over 0.2 eV (0.61 on average) were 25% off, and 100% had the right sign. So rev-vdW-DF2 missed our pass mark (0.2 eV and 25%, with differences under 50% off and 85% right in sign). Trends between faces are barely tested. No measured case had a halogen, a precursor or a large ligand, or was on Mo or a compound.", "No measured case had B, Si, P, a bare cluster or a C–C scission, and the error in an energy of formation grows with each atom.", "A random 75 early fragments were searched again, about three times as hard and from another seed. In rev-vdW-DF2 that found a state over 0.1 eV lower (3% of a mean formation energy) in 6 of them, by at most 0.8 eV. The larger ones among them had had about 50 to 65 starts on PET-MAD, where later ones have 112."], "formation_energy_eV": {"reaction": "2 CH4(g) → C2* + 4 H2(g)", "rev-vdW-DF2": 3.69, "r²SCAN+rVV10": 4.14, "optB88-vdW": 3.6, "RPBE": 4.25, "range": "0.65 eV, 17% of their mean size (0.54 eV without RPBE)", "signs": "agree"}, "formation_energy_per_atom_eV": {"rev-vdW-DF2": 1.85, "r²SCAN+rVV10": 2.07, "optB88-vdW": 1.8, "RPBE": 2.13}, "in_rev-vdW-DF2": {"bonded": "C to 1 Al and 1 Zr; C to 2 Al and 1 Zr", "bonds_to_the_slab_Å": {"C1–Al(s)": [2.01], "C1–Zr(s)": [2.4], "C2–Al(s)": [2.02, 2.06], "C2–Zr(s)": [2.52]}, "own_bonds_Å": {"C1–C2": 1.32}, "bader_charge_e": -2.28, "bader_charges_e": {"C1": -0.98, "C2": -1.3}, "work_function_eV": {"clean": 4.21, "with_it": 4.37}, "d_band_centre_of_the_bonded_atoms_when_clean_eV": 1.24, "largest_move_of_a_slab_atom_Å": 0.35, "wavenumbers_cm-1": "216 316 373 409 441 1461", "poses_and_their_eV_above_it_on_the_structures_mesh": [["C to 2 Al and 1 Zr (×2)", 0.0], ["C to 1 Al and 1 Zr; C to 2 Al and 1 Zr", 0.0], ["C to 3 Al; C to 2 Al and 1 Zr", 0.01], ["C to 2 Al and 1 Zr (×2)", 0.09]], "structure_Å": "C1 0.00 0.00 0.75; C2 0.47 -1.23 0.68; Zr(s) -0.40 -0.48 -1.56; Al(s) -0.72 1.80 0.24; Al(s) 2.30 -0.95 -0.21; Al(s) 0.13 -3.04 -0.16"}, "run_times": ["a search for a fragment's poses with the learned potential PET-MAD (86 atoms): 270 s on 16 vCPUs (Intel Xeon).", "relaxations with a learned potential, and not DFT (86 atoms): 9 s on one shared H100.", "rev-vdW-DF2 relaxation of a slab, 5 runs (84 to 86 atoms): 34 to 122 s each on 16 vCPUs (AMD EPYC, Intel Xeon).", "rev-vdW-DF2 single point on a slab, with a search for lower electronic states, 4 runs (84 to 86 atoms): 20 to 687 s each on 16 vCPUs (AMD EPYC, Intel Xeon).", "r²SCAN+rVV10 single point on a slab, with a search for lower electronic states, 2 runs (84 to 86 atoms): 74 to 91 s each on 16 vCPUs (AMD EPYC).", "optB88-vdW single point on a slab, with a search for lower electronic states, 2 runs (84 to 86 atoms): 45 to 95 s each on 16 vCPUs (AMD EPYC, Intel Xeon).", "RPBE single point on a slab, with a search for lower electronic states, 2 runs (84 to 86 atoms): 25 s each on 16 vCPUs (AMD EPYC).", "rev-vdW-DF2 force constants of an adsorbate by finite differences in the DFT code (86 atoms): 130 s on 16 vCPUs (AMD EPYC)."]}